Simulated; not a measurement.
{"step": "Pt(CH3)2(CO)2* → Pt(CH3)(CO)2* + CH3*", "covered_by": "CH3*, 6 in the cell, or 3.8 a nm²", "face": "PtSi(011)", "about": "Part of a network of reactions for the thermal atomic layer deposition of PtSi on itself. The slab was cut from the crystal at rev-vdW-DF2's lattice (a = 5.657, b = 3.626, c = 5.967 Å), and is 8.2 Å thick, with its lowest 50% of atoms held and Si outermost. In rev-vdW-DF2 it had the lowest surface energy of 37 endings of 9 low-index faces that aren't polar, each in its smallest cell, at chemical potentials midway between those of the film's equilibria with its two neighbouring solids. In rev-vdW-DF2's tests of this slab with Cl, CO and an adatom, a finer k-mesh than the energies' moved an energy of adsorption by up to 0.02 eV (1.4%), and more held layers by 0.11 eV (9.7%), where the percentages are of those energies' mean size.", "method": "Plane-wave PAW DFT in our DFT code. rev-vdW-DF2 made the structures and vibrations, from starts that learned potentials proposed, and r²SCAN+rVV10, optB88-vdW and RPBE are single points on those structures. optB88-vdW is close kin to rev-vdW-DF2, so their agreement shows little. RPBE has no dispersion, so it binds large fragments too weakly, to the slab and to each other. A star marks what is adsorbed. Energies are electronic, with no zero-point energy unless they say so. PET-MAD ran with D3 dispersion. The slab is Pt48Si48, with its lowest 48 atoms held, in a cell of 1.58 nm² by 25 Å, with a dipole correction. Its k-mesh is 2×2 shifted for structures and 2×2 shifted for energies, which are extrapolated from a Gaussian smearing of 0.2 eV. Each energy had a search for lower electronic states. rev-vdW-DF2's also tested for a magnet, and the other methods have spin only where it found one. In a bond or a structure the slab's atoms are marked (s) and the layer's (l), and z is from the slab's highest atom under the layer alone. Atoms count as bonded within 1.22 times the sum of their covalent radii plus 0.1 Å, and hollows of different stacking aren't told apart. Wavenumbers are with the slab held still, so by the reduced mass the stretch of a bond to one of its atoms is too low, by up to about half where that atom is much the lighter. The layer is held still too, so the stretch of a heavy atom's bond to one of its light atoms can be several times too low. The layer's copies are spectators, and whatever the equation names is added to them. Every structure has that same count, which stay whole on the slab but are arranged anew, and its energy is taken against the layer alone, as its own search arranged it, which needn't be the lowest way. What is added can squeeze the spectators into the rest of a small cell, which can cost more than on a wide face at this coverage. Only a metal atom that is added, bare or in a complex, may bond to spectators, and not if one of its ligands is their like. Any other bond to one counts as another species, and so as another step. Whether such a layer would form, or last at a process's temperature, isn't tested here. Each reactant and product is at its lowest found, in a cell of its own with the whole layer. But Pt(CH3)2(CO)2* was sought by landing the free molecule, so a lower form may lie behind a barrier. A path may pass through such a form, and the values still count from the given one.", "the_layer_alone_in_rev-vdW-DF2": {"copies_by_their_bonds": {"C to 1 Si": 6}}, "search": "The learned potential PET-MAD began 18 scans and 40 guesses with the bonds half made, tried tops in 80 further arrangements of the spectators, and refined the lowest. DFT tried 2 of its lowest paths, and a lower one may exist. Moves between sites, of the spectators too, are taken to be faster than the step.", "known_errors": ["Against 15 barriers of small molecules on Ru, Rh, Ir and NiAl, derived from measurements (three are those of functionals that match molecular beams, one of them RPBE), the mean absolute error was 0.41 eV (46% of the mean size) in rev-vdW-DF2, 0.50 (55%) in r²SCAN+rVV10, 0.35 (39%) in optB88-vdW and 0.16 (18%) in RPBE. On average rev-vdW-DF2 put the 7 from the gas 0.56 eV (77%) too low, the 5 splittings on the surface 0.29 eV (31%) too low and the 3 recombinations 0.28 eV (22%) too high. In rev-vdW-DF2, 29 differences between them of over 0.2 eV (0.87 on average) were 58% off, and 86% had the right sign. So rev-vdW-DF2 missed our pass mark (0.2 eV and 25%, with differences under 50% off and 85% right in sign). RPBE met it. Trends between faces are barely tested. No measured case had a halogen, a precursor or a large ligand, or was on Mo or a silicide.", "In all 26 whole reactions that were checked against tabulated enthalpies (of metal halides, carbonyls and RuO₄), all four methods put the way from the gaseous precursor to the film too far uphill, by a mean 1.6 to 1.9 eV a molecule (47% to 57% of the mean size). Their spread doesn't show this error, and how it's shared among the steps is unknown.", "That check is of clean faces. Among spectators only two values were checked, water's binding among O on Ru and CO's barrier to burning among O on Rh (with 0.44 of a layer, against the measured 0.5), and the mean absolute error was 0.18 eV (20% of the mean size) in rev-vdW-DF2, 0.33 (37%) in r²SCAN+rVV10, 0.18 (21%) in optB88-vdW and 0.27 (30%) in RPBE. These are too few for a pass.", "A lower arrangement may exist. A fragment that is no step's reactant has seldom had such a start.", "Of 161 random states and tops on covered faces, a search twice as long from another seed found one lower by over 0.1 eV for 29 (18%), by 1.12 eV at most, and only a higher one for 25. It found one for 1 of the 2 that had none.", "In 14 random cases with no spin in the narrower cells, VASP's r²SCAN+rVV10 gave the saddles' heights over their two ends within 0.008 eV of this program's on average (1.0% of their mean size), and 0.04 eV at worst."], "outcome": "The top is a saddle that was converged on DFT's forces, with a negative curvature along its mode. DFT relaxations from its two sides gave the structures before and after it. Those could stop at 0.05 eV/Å, so either may be a shelf and no true minimum.", "top_above_the_reactants_eV": {"covered": {"rev-vdW-DF2": 0.34, "r²SCAN+rVV10": 0.3, "optB88-vdW": 0.4, "RPBE": 0.53, "range": "0.23 eV, 59% of their mean size (0.10 eV without RPBE)"}, "clean": {"rev-vdW-DF2": 0.29, "r²SCAN+rVV10": 0.26, "optB88-vdW": 0.35, "RPBE": 0.44}}, "top_above_the_free_molecule_eV": {"covered": {"rev-vdW-DF2": -0.92, "r²SCAN+rVV10": -1.24, "optB88-vdW": -0.99, "RPBE": 0.66, "range": "1.90 eV, 199% of their mean size (0.32 eV without RPBE)", "signs": "differ, but only by RPBE's"}, "clean": {"rev-vdW-DF2": -1.05, "r²SCAN+rVV10": -1.38, "optB88-vdW": -1.09, "RPBE": 0.24}}, "rise_of_the_top_from_the_clean_face_eV": {"rev-vdW-DF2": 0.13, "r²SCAN+rVV10": 0.14, "optB88-vdW": 0.09, "RPBE": 0.41, "range": "0.32 eV, 166% of their mean size (0.05 eV without RPBE)", "signs": "agree"}, "entrance": "PET-MAD pressed the molecule through the layer onto the slab and lifted it off in several ways, and DFT relaxed only the highest point of the lowest one or two, with the height of its centre held and springs that keep its bonds from stretching far, which can raise it. A point whose layer then moved by over 0.8 Å is passed over, so the easiest way in may be lower. It lay 3.1 Å from the slab, and at -0.24 eV against the free molecule in rev-vdW-DF2. So no clear barrier over the gas was seen, but the potential may hide one further in. The layer moved by up to 0.7 Å in that relaxation, so a point further in may lie higher.", "rates": {"about": "By transition-state theory, at kT/h over the highest in free energy of the top and the two sides, with no tunnelling, diffusion or count of equivalent paths. Where two fragments meet, a constant is per site, and is to be multiplied by both coverages. The adsorbate's atoms vibrate harmonically on a rigid slab, with imaginary modes and those under 50 cm⁻¹ raised to that, which understates the entropy of what is loosely bound. They leave out the layer's own vibrations and the entropy of its arrangements. The products apart have no energy here, so no rise to them is counted.", "°C": [200, 300, 400], "forward": {"rev-vdW-DF2_zero_point_change_to_the_top_eV": -0.02, "rev-vdW-DF2_prefactor_over_the_top_at_300_°C_per_s": "1.8e+12", "log10_rate_constant_per_s": {"rev-vdW-DF2": [8.9, 9.5, 9.9], "r²SCAN+rVV10": [9.3, 9.9, 10.2], "optB88-vdW": [8.2, 9.0, 9.5], "RPBE": [6.9, 7.8, 8.5], "range": [2.4, 2.1, 1.7], "range_without_RPBE": [1.1, 0.9, 0.7]}}, "from_the_gas": {"about": "Of an ideal gas that is trapped at every collision, and then either leaves or takes this step, on 15 sites a nm². It assumes a free way to where the path begins, which may be a ready hole in the layer, so the real chance may be orders of magnitude lower.", "collisions_per_site_and_s_at_10_Pa": [4800.0, 4400.0, 4000.0], "log10_chance_per_collision_if_the_way_in_is_free": {"rev-vdW-DF2": [0.0, 0.0, -0.1], "r²SCAN+rVV10": [0.0, 0.0, 0.0], "optB88-vdW": [0.0, 0.0, 0.0], "RPBE": [-13.4, -12.1, -11.1], "range": [13.4, 12.1, 11.1], "range_without_RPBE": [0.0, 0.0, 0.1]}}}, "in_rev-vdW-DF2": {"apart": {"Pt(CH3)2(CO)2*": "Pt to 1 Si; C to 1 Si", "CH3*": "C to 1 Si"}, "along_the_path": {"before": {"eV_against_the_top_on_the_structures_mesh": -0.32, "parting_Pt1–C2_Å": 2.15, "bonded": "Pt to 1 Si; C to 1 Si"}, "top": {"eV_against_the_top_on_the_structures_mesh": 0.0, "parting_Pt1–C2_Å": 2.32, "bonded": "Pt to 1 Si; C to 1 Si (×2)"}, "after": {"eV_against_the_top_on_the_structures_mesh": -0.58, "parting_Pt1–C2_Å": 3.48, "bonded": "C to 1 Si (×2)"}}, "at_the_top": {"bonds_to_the_slab_Å": {"Pt1–Si(s)": [2.41], "C2–Si(s)": [2.38], "C10–Si(s)": [1.97]}, "own_bonds_Å": {"Pt1–C2": 2.32, "Pt1–C6": 2.12, "Pt1–C10": 2.09, "C10–O11": 1.2, "Pt1–C12": 1.92, "C12–O13": 1.15}, "bader_charge_e": -1.12, "bader_charges_e": {"Pt1": 0.13, "C2": -0.32, "C6": -0.19, "C10": 0.38, "O11": -1.09, "C12": 1.0, "O13": -1.11}, "work_function_eV": {"the_layer_alone": 4.23, "with_it": 4.39}, "wavenumbers_cm-1": "130i 42 61 66 76 85 102 126 141 156 220 230 256 337 361 374 422 447 479 523 594 630 750 764 846 1139 1198 1381 1383 1395 1415 1706 2002 2914 2923 3002 3008 3029 3063", "to_the_nearest_spectators_Å": ["H3–H(l) 2.15", "H8–H(l) 2.33", "O13–H(l) 2.55"], "structure_Å": "Pt1 0.00 0.00 2.02; C2 2.16 0.84 2.01; H3 2.43 1.90 1.92; H4 2.15 0.58 3.09; H5 2.91 0.21 1.51; C6 0.95 -1.87 2.29; H7 0.38 -2.74 1.95; H8 1.93 -1.88 1.80; H9 1.09 -1.94 3.39; C10 -1.73 -1.16 1.87; O11 -2.49 -1.51 2.72; C12 -0.84 1.61 2.66; O13 -1.21 2.49 3.31; Si(s) 0.89 1.01 0.02; Si(s) -1.71 -1.56 -0.07; H(l) 1.31 3.70 2.30; H(l) 3.41 -3.62 2.30; H(l) -2.75 4.15 2.13"}}, "notes": ["In RPBE the reactant lies above the free molecule at this structure, so barriers and rates from that state mean little there."], "doubts": ["Some of these results are doubtful; see the notes after them."], "notes_on_the_results": {"doubts": ["On PET-MAD 23 of 112 starts of Pt(CH3)2(CO)2* on the clean face broke up, so it may split as it lands. Its state is only the lowest that stayed whole."]}, "run_times": ["a search for a fragment's layers with the learned potential PET-MAD (176 atoms): 6,573 s on 16 vCPUs (AMD EPYC).", "anneals by molecular dynamics, and relaxations with a learned potential, and not DFT (120 atoms): 118 s on one shared H100.", "relaxations with a learned potential, and not DFT (120 atoms): 1 s on one shared H100.", "rev-vdW-DF2 relaxation of a slab in our DFT code, 4 runs (120 atoms): 216 to 423 s each on 16 vCPUs (AMD EPYC).", "rev-vdW-DF2 single point on a slab in our DFT code, with a search for lower electronic states, 3 runs (120 to 133 atoms): 105 to 505 s each on 16 vCPUs (AMD EPYC, Intel Xeon).", "a search for a fragment's poses with the learned potential PET-MAD (109 atoms): 2,418 s on 16 vCPUs (Intel Xeon).", "a search for a step's saddles with the learned potential PET-MAD, 2 runs (109 to 133 atoms): 1,715 to 4,010 s each on 16 vCPUs (AMD EPYC, Intel Xeon).", "a search for a fragment's poses among spectators with the learned potential PET-MAD (133 atoms): 1,195 s on 16 vCPUs (Intel Xeon).", "rev-vdW-DF2 search for a saddle and its ends in our DFT code, with the learned potential PET-MAD choosing the steps (133 atoms): 2,811 s on 16 vCPUs (Intel Xeon).", "r²SCAN+rVV10 single point on a slab in our DFT code, with a search for lower electronic states, 2 runs (120 to 133 atoms): 239 to 262 s each on 16 vCPUs (AMD EPYC, Intel Xeon).", "optB88-vdW single point on a slab in our DFT code, with a search for lower electronic states, 2 runs (120 to 133 atoms): 70 to 105 s each on 16 vCPUs (AMD EPYC, Intel Xeon).", "RPBE single point on a slab in our DFT code, with a search for lower electronic states, 2 runs (120 to 133 atoms): 45 to 64 s each on 16 vCPUs (AMD EPYC, Intel Xeon).", "rev-vdW-DF2 force constants of an adsorbate by finite differences in our DFT code, 3 runs (133 atoms): 999 to 1,448 s each on 16 vCPUs (Intel Xeon)."]}